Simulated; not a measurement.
{"material": "amorphous Zr₆₁W₃₉", "nominal_atomic_percent": {"W": 39.0, "Zr": 61.0}, "how_its_cells_were_made": "The learned potential PET-MAD-S 1.6 cooled 6 melts of about 100 atoms (starting temperature 2400 to 2800 K) at 19 to 59 K/ps, with its pressure corrected to DFT's, to 45% of their starting temperature, and then to 300 K in a few ps. VASP, in r²SCAN at one k-point, without spin, then relaxed each glass's atoms and volume at 0 K. So fast a quench leaves more disorder than a real glass has, and the composition may really crystallise or unmix.", "cell": "Number 2 of 6. One cell's values scatter about the glass's.", "atoms_in_the_cell": {"W": 39, "Zr": 61}, "structure": {"method": "A learned potential's quench, relaxed in r²SCAN by VASP.", "cubic_cell_side_angstrom": 12.695, "positions_angstrom": {"W": [[0.98, 3.05, 11.63], [11.03, 11.9, 10.57], [5.47, 1.14, 4.28], [0.65, 7.2, 4.96], [2.7, 10.2, 11.48], [10.52, 1.98, 8.15], [3.38, 2.46, 0.02], [0.9, 5.76, 11.28], [0.88, 8.29, 10.34], [5.28, 10.06, 10.37], [9.79, 9.5, 12.06], [11.83, 6.54, 9.09], [0.81, 10.89, 9.53], [3.04, 3.3, 7.58], [7.22, 5.19, 7.59], [12.56, 10.24, 12.07], [5.25, 7.82, 8.83], [12.24, 12.03, 1.8], [9.28, 1.06, 10.4], [3.5, 11.84, 9.39], [5.49, 3.12, 8.6], [9.12, 12.18, 8.4], [2.98, 9.21, 8.88], [9.55, 10.36, 6.6], [8.17, 4.59, 5.25], [1.55, 8.39, 0.33], [5.79, 2.13, 1.67], [2.25, 10.85, 6.76], [10.12, 11.87, 0.42], [12.35, 1.28, 9.84], [9.91, 4.56, 7.69], [10.0, 0.51, 5.82], [3.68, 0.72, 1.98], [7.88, 6.56, 3.6], [4.65, 5.59, 7.55], [2.06, 4.85, 0.73], [6.88, 4.39, 2.62], [3.5, 1.68, 9.9], [10.33, 3.25, 5.4]], "Zr": [[5.96, 2.51, 11.43], [8.16, 3.41, 9.69], [5.32, 6.15, 4.53], [9.95, 7.4, 6.97], [12.49, 5.31, 6.64], [3.42, 4.4, 10.46], [1.7, 9.34, 3.83], [4.77, 9.65, 0.72], [8.31, 1.52, 0.6], [6.38, 12.06, 2.33], [5.52, 9.12, 3.82], [8.03, 9.72, 1.46], [12.65, 2.23, 6.08], [11.57, 9.61, 4.89], [7.73, 11.41, 11.51], [8.08, 1.84, 3.89], [0.16, 6.8, 2.1], [11.35, 7.29, 11.89], [2.65, 1.8, 4.81], [4.93, 5.01, 0.42], [0.36, 8.71, 7.37], [3.42, 8.21, 6.12], [6.9, 7.8, 6.45], [1.65, 0.68, 7.86], [2.15, 6.41, 8.48], [0.35, 4.3, 3.64], [3.68, 3.73, 2.8], [5.41, 3.48, 5.57], [5.23, 10.42, 7.3], [10.82, 9.33, 9.41], [2.6, 5.08, 5.44], [3.71, 7.42, 11.32], [8.19, 4.64, 12.62], [4.54, 0.75, 7.0], [11.31, 1.61, 12.58], [3.87, 11.53, 4.42], [1.12, 1.91, 1.82], [0.65, 12.2, 4.49], [11.17, 1.49, 3.21], [7.14, 8.16, 11.61], [8.65, 9.09, 4.36], [10.94, 4.11, 10.55], [3.16, 7.01, 2.5], [4.67, 12.49, 12.12], [10.66, 6.32, 4.34], [11.78, 4.47, 0.72], [11.5, 9.37, 1.86], [0.64, 3.71, 8.89], [9.66, 4.02, 2.64], [9.67, 11.68, 3.4], [6.19, 5.54, 10.31], [7.29, 11.9, 5.6], [9.48, 6.97, 1.37], [2.2, 11.07, 1.5], [7.76, 2.08, 6.98], [6.22, 7.23, 1.58], [1.51, 0.2, 11.77], [9.02, 6.59, 9.8], [11.84, 11.83, 7.47], [7.77, 9.65, 8.9], [6.38, 0.17, 9.27]]}}, "density": {"method": "The volume that VASP's r²SCAN gave after the learned potential's quench.", "known_error": "Against 31 measured amorphous metals it was 3% high on average, and its root-mean-square error in a change was 9%.", "g_per_cm3": 10.3}, "resistivity": {"method": "Calculated by the Kubo–Greenwood formula, in r²SCAN without spin, by our plane-wave PAW DFT code, at 500 eV on a shifted 3×3×3 mesh. The formula's delta function is broadened to a half-width of 0.1 eV at 1/e of its height. The conductivity is averaged over the axes. The structure is VASP's relaxed one, with no thermal motion, so the temperature enters only by the Fermi function. Spin–orbit coupling, localisation beyond the cell, and a real sample's impurities, voids and surfaces are left out.", "known_error": "It narrowly missed our bar on 93 measured amorphous metals with under 40% of Mn, Fe and Co. It was about 10% low on average, and the root-mean-square error of the logarithm was 26% (32% among films), against 53% for one constant. By a split made afterwards, the 71 that are based on transition metals give 21% against 28%, with 83% of clearly different pairs in the right order, where our bar is 85%. All ten that measure over 300 µΩ cm came out at 0.4 to 0.7 of that. Only one of the 93 held nitrogen, and none was a boride or phosphide of an early transition metal.", "cautions": ["Some of these results are doubtful; see the notes after them."], "at_300_k_microohm_cm": 148.0, "at_other_broadenings_microohm_cm": {"0.05 eV": 155.0, "0.2 eV": 144.0, "0.4 eV": 139.0}, "notes_on_the_results": {"cautions": ["In this cell, the program found no broadening at which the conductivity is level at 300 K.", "Among the checked alloys that were calculated at 100 to 200 µΩ cm, one constant did as well as this method (22%), so a small difference from another such alloy may not be real."]}}, "density_of_states": {"method": "Our sums over the same levels, in r²SCAN without spin, by our plane-wave PAW DFT code, each broadened by exp(−x²/s²) with s = 0.15 eV, and counting both spins.", "known_error": "It wasn't checked against measurements. A measured Sommerfeld coefficient is larger than the bare one, by the electrons' coupling to vibrations and spins.", "at_the_fermi_level_per_ev_and_atom": 0.96}, "run_times": ["r²SCAN ground state and Kubo–Greenwood sums in our DFT code (100 atoms): 357 s on 16 vCPUs (AMD EPYC)."]}